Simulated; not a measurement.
{"formula": "Sr2Ag3US6", "space_group": "C2/m", "property": "magnetic ordering temperature, exchange couplings and magnons", "method": {"name": "r²SCAN fit to collinear orders' energies, with a classical Monte Carlo", "program": "The DFT code and UppASD 6.0.2", "known_error": "Our tests had too few crystals with such spins to give its error."}, "notes": ["These values belong to the calculated collinear order, which may well not be the real one, and another order would have others.", "The couplings are from the energies of collinear orders, with the relaxed crystal held. 10 runs were made, in cells of up to 24 atoms. The k-meshes have 18 to 24 points.", "The Curie–Weiss temperature is much rougher than an ordering temperature, and can have the wrong sign where couplings compete.", "With the same couplings, quantum spins S would have mean-field and Curie–Weiss temperatures (S + 1)/S times as large as these classical ones.", "The remaining notes are on the crystal's structure and ground state.", "A partly filled 5f shell has several states in r²SCAN, and a calculation can end in one that is up to 0.1 eV per atom above the lowest, with another gap and another ranking of the magnetic orders.", "The ground state's moments on uranium are the spins alone, without the orbital moments that spin–orbit coupling brings. The real moments on uranium, and their order, may be quite different, or they may vanish.", "r²SCAN puts the filled 5f levels of uranium too high and the empty ones too low, so the real gap may be much wider than r²SCAN's.", "r²SCAN can choose the wrong magnetic order, or give one to a crystal that really has none."], "caution": "Some of these results are doubtful; see the notes after them.", "values": {"neel_temperature_K": null}, "structure": {"cell": {"a": 7.165, "b": 13.109, "c": 6.315, "beta": 107.3}, "sites": [["Ag", "2a", 0, 0, 0], ["Ag", "4g", 0, 0.3753, 0], ["Sr", "4h", 0, 0.174, 0.5], ["U", "2d", 0, 0.5, 0.5], ["S", "4i", 0.2412, 0, 0.7208], ["S", "8j", 0.2158, 0.3532, 0.7524]], "relaxed_in": "r²SCAN", "starting_structure": "a calculated one from the Alexandria database"}, "ground_state": {"method": "r²SCAN", "program": "dft", "energy_above_hull_meV_per_atom": 7, "magnetic_order": "antiferromagnetic"}, "notes_on_the_results": {"notes": ["Because of the f moments of U, none of the figures below is given as a value.", "They are fitted to E = −Σ J e·e over pairs of unit vectors, so a positive J favours parallel spins. There are 5 couplings, out to 9.1 Å, which take in those of longer bonds. They have as many terms as there are energies, so nothing tests the fit. The spins are U 1.0 μB, by the orders' net moments. Spin–orbit coupling is left out, and the functional describes the f moments of U badly, so what follows may be far from the truth.", "The chief couplings in meV, each with the first atom's number of such neighbours and how their spins lie: U–U −0.14 (2 at 6.31 Å, opposed), −0.06 (2 at 7.16 Å, opposed), −0.05 (4 at 7.47 Å, half opposed), −0.06 (2 at 8.02 Å, parallel), −0.06 (4 at 9.07 Å, half opposed).", "All of one atom's couplings add up to: U +0.29 meV. In such a sum each counts as positive where it favours this order. In the model, parallel spins lie 0.61 meV per spin above this order, with the structure held.", "Cooled in UppASD, the model ends in a spiral or canted state, 0.07 meV per spin below this order. That gain is 31.5% of the cooled state's energy. In that state the U–U pairs at 7.47 Å that are opposed in this order have a mean cosine of +0.30, and the U–U pairs at 9.07 Å that are parallel in this order have a mean cosine of −0.91.", "In a classical Monte Carlo (UppASD) the cooled state orders at 0.97 K, against 1.6 K in mean field. That state isn't the collinear order that was calculated. The order's stiffness depends on distant couplings, which stand in for all longer ones, so the Monte Carlo's figure is rough. The Curie–Weiss temperature is −3.6 K for these classical spins."]}, "run_times": {"this_property": ["r²SCAN single point, 10 runs (24 atoms, spin-polarised): from 11 s to 29 s (both of those: 24 k-points) on 16 vCPUs (Intel Xeon), summing to 3.3 min.", "UppASD, classical Heisenberg Monte Carlo temperature scan with the model's ground state (2 spins and 14 couplings per cell, supercells of some thousands of spins): 34 s on 16 vCPUs (AMD EPYC).", "Together these used 61 vCPU-minutes."]}}